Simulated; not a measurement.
{"formula": "Ti4CN", "space_group": "P2_1/c", "property": "surface energy and work function", "of": {"face": "(1 1 -1)", "termination": "Ti, with Ti2CN at 1.42 Å beneath it as cut"}, "method": {"name": "r²SCAN on a slab", "program": "dft", "known_error": "In our r²SCAN tests, work functions were 0.2 eV too low on average and up to 0.7 (37 faces of 16 crystals), and five elements' mean surface energies within 21% of measurement; compounds' are untested."}, "notes": ["The surface stress is rough: in our test on one face of a metal, it went from 0.8 to 1.9 N/m with the mesh and the thickness.", "The cut breaks 37.0 Ti–Ti (2.93 to 3.00 Å), 4.6 Ti–C (2.10 Å) and 4.6 Ti–N (2.09 Å) bonds per nm², for the two new faces together.", "The slab is bare and stoichiometric. A learned potential (PET-OMat) chose its cut and starting positions, from which r²SCAN relaxed it. A reconstruction may have been missed, and no other thickness was tried."], "structure": {"cell": {"a": 5.85, "b": 4.971, "c": 5.851, "beta": 116.53}, "sites": [["Ti", "4e", 0.1537, 0.2013, 0.3551], ["Ti", "4e", 0.3562, 0.7019, 0.6529], ["C", "2a", 0, 0, 0], ["N", "2d", 0.5, 0, 0.5]], "relaxed_in": "r²SCAN", "starting_structure": "a calculated one from the Alexandria database", "slab": {"atoms": 36, "thickness_A": 10.5, "surface_cell": {"a": 6.15, "b": 7.68, "gamma": 66.4}}}, "values": {"surface_energy_J_per_m2": 2.64, "work_function_eV": 3.52, "tensile_surface_stress_averaged_over_directions_N_per_m": 1.4, "outer_atoms_move_out_from_slab_middle_A": {"Ti": -0.12}}, "ground_state": {"method": "r²SCAN", "program": "dft", "energy_above_hull_meV_per_atom": 0, "magnetic_order": "none"}, "run_times": {"this_property": ["The learned potential PET-OMat, first guess at the structure, which DFT may not use (12 atoms): 7 s on 4 vCPUs (Intel Xeon).", "The learned potential PET-OMat, screening and relaxations of candidate slabs, 3 runs (at most 112 atoms): from 60 s (1 face) to 4.3 min (13 faces) on 16 vCPUs (AMD EPYC), summing to 6.6 min.", "r²SCAN relaxation in a fixed cell, 2 runs (cell with vacuum, 6 steps): 48 s (36 atoms, 30 k-points) and 56 s (24 atoms, 56 k-points) on 16 vCPUs (AMD EPYC).", "r²SCAN relaxation in a fixed cell (24 atoms, 56 k-points, cell with vacuum, 6 steps): 5 s on one H100 GPU.", "r²SCAN single point (36 atoms, 72 k-points, cell with vacuum): 5 s on one H100 GPU.", "r²SCAN single point, 2 runs (12 atoms): 15 s (1,430 k-points) and 51 s (1,368 k-points) on 16 vCPUs (AMD EPYC).", "r²SCAN single point, 3 runs: from 90 s (12 atoms, 1,430 k-points) to 2.9 min (24 atoms, 110 k-points, cell with vacuum) on 4 vCPUs, summing to 5.9 min.", "Together these used 2.9 vCPU-hours and 9 s of an H100.", "These runs were for 3 cuts of its faces together."]}}